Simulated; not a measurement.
{"material": "amorphous Si₈₄B₁₆ oxynitride with 74% N", "nominal_atomic_percent": {"B": 6.66, "N": 43.19, "O": 15.17, "Si": 34.98}, "how_its_cells_were_made": "The learned potential PET-MAD-S 1.6 cooled 6 melts of about 102 atoms (starting temperature 4000 to 4300 K) at 110 to 120 K/ps, with its pressure corrected to DFT's, to 45% of their starting temperature, and then to 300 K in a few ps. VASP, in r²SCAN+rVV10 without spin, then relaxed each glass's atoms and volume at 0 K. Springs kept the hot anions from pairing. So fast a quench leaves more disorder than a real glass has, and the composition may really crystallise or unmix.", "cell": "Number 4 of 6. One cell's values scatter about the glass's.", "atoms_in_the_cell": {"B": 7, "N": 43, "O": 16, "Si": 35}, "structure": {"method": "A learned potential's quench, last relaxed in r²SCAN+rVV10 by our DFT code.", "cubic_cell_side_angstrom": 10.492, "positions_angstrom": {"B": [[3.75, 4.58, 1.61], [10.38, 1.02, 8.51], [1.74, 6.03, 1.07], [3.72, 8.53, 3.55], [0.42, 4.57, 4.88], [5.88, 3.23, 1.8], [3.95, 6.95, 1.89]], "N": [[10.34, 0.22, 7.28], [4.88, 6.26, 9.35], [3.86, 3.24, 4.98], [3.19, 5.84, 1.35], [5.32, 2.61, 3.03], [5.08, 1.88, 9.94], [2.89, 0.39, 8.96], [1.86, 2.36, 0.11], [10.11, 2.32, 1.23], [9.63, 4.32, 10.09], [7.58, 2.58, 8.19], [9.76, 7.68, 6.47], [3.32, 4.46, 7.44], [1.2, 6.18, 8.18], [8.43, 9.19, 8.59], [5.34, 9.14, 8.98], [0.67, 0.64, 4.48], [4.87, 9.3, 3.48], [7.08, 2.59, 1.23], [1.81, 9.3, 6.46], [4.58, 7.96, 1.05], [0.84, 4.91, 1.51], [5.3, 6.12, 6.39], [10.37, 5.77, 4.27], [2.35, 8.94, 3.8], [1.29, 7.1, 0.34], [3.95, 7.1, 3.36], [10.3, 0.4, 9.82], [5.7, 0.21, 1.76], [4.86, 2.1, 7.17], [2.7, 6.61, 5.66], [3.26, 1.01, 3.31], [10.44, 2.48, 8.39], [0.41, 3.47, 3.9], [7.35, 0.28, 10.05], [0.9, 4.43, 6.22], [5.11, 4.26, 1.12], [9.23, 8.21, 3.62], [5.49, 5.19, 4.1], [3.09, 8.18, 8.88], [1.92, 1.93, 6.57], [6.88, 3.73, 5.56], [9.52, 2.43, 5.87]], "O": [[0.26, 8.32, 8.66], [4.24, 9.98, 6.69], [5.63, 4.19, 8.71], [1.23, 0.1, 1.79], [9.06, 6.71, 1.24], [3.01, 3.67, 2.32], [8.77, 4.26, 2.43], [8.95, 6.53, 8.96], [7.26, 5.39, 10.48], [7.9, 6.35, 5.23], [9.18, 9.29, 1.04], [6.69, 0.16, 7.22], [8.89, 4.43, 7.4], [5.66, 0.87, 4.85], [7.05, 8.19, 1.92], [8.75, 1.75, 3.36]], "Si": [[8.89, 9.97, 10.11], [8.82, 5.82, 10.42], [0.5, 3.6, 0.48], [10.07, 2.0, 4.31], [9.05, 3.45, 8.76], [3.52, 2.65, 3.42], [1.19, 0.34, 6.17], [4.52, 7.87, 9.8], [2.07, 8.2, 5.32], [3.74, 9.64, 8.24], [6.6, 5.49, 5.4], [5.74, 5.09, 10.23], [2.03, 5.49, 6.89], [5.36, 0.6, 6.41], [4.24, 6.2, 4.79], [1.81, 0.05, 3.33], [4.72, 5.41, 7.84], [5.53, 3.52, 4.51], [8.62, 2.68, 2.01], [9.78, 9.13, 7.53], [10.13, 6.78, 7.91], [10.3, 4.75, 2.86], [3.4, 2.87, 6.59], [8.7, 8.1, 2.08], [6.86, 9.85, 8.65], [5.67, 8.98, 1.98], [6.32, 1.18, 0.52], [9.32, 7.1, 4.81], [3.29, 1.63, 9.88], [0.47, 2.88, 6.81], [1.61, 7.5, 9.31], [0.67, 1.1, 0.64], [8.14, 3.16, 6.56], [4.98, 0.54, 3.33], [5.87, 2.52, 8.49]]}}, "density": {"method": "The volume that VASP's r²SCAN+rVV10 gave after the learned potential's quench.", "known_error": "It was 4% from the measured density (root mean square) in 45 oxide glasses and dense films.", "g_per_cm3": 2.76}, "thermal_conductivity": {"method": "Calculated by the harmonic theory of Allen and Feldman, in r²SCAN+rVV10 without spin, by our plane-wave PAW DFT code. That relaxed the cell's atoms again at its volume, to 0.003 eV/Å, and found its force constants by perturbation theory, at 500 eV and Γ. They were interpolated to 4×4×4 wavevectors, with the long-ranged forces of the Born charges. A mode's diffusivity sums its couplings to the others by the heat flux, and we gave that sum's delta function a Gaussian's standard deviation of 1.8 meV, which is four spacings of the lower half of the modes. The modes have Bose–Einstein statistics, and the structure is frozen at every temperature. Anharmonicity, the long free paths of sound waves, any electrons' heat and a film's interfaces are left out.", "known_error": "It usually reads low, and it failed its check on films. For about 55 bulk oxide glasses at room temperature, it gave a median 0.8 of the measured value, and 0.65 to 1.1 for eight in ten. About a quarter of those were measured as diffusivities, which we multiplied by our own heat capacities. For 19 oxide and nitride films the median was 0.8 too, but that range was 0.5 to 1.6, and it predicted the changes between one laboratory's films no better than assuming none. In–Zn and In–Ga–Zn oxides read 0.45 to 0.75, and no oxide of Hf or Zr could be checked. Other temperatures are nearly unchecked, and the cold values can be much lower still, as Si₃N₄'s was at 100 K.", "cautions": ["Some of these results are doubtful; see the notes after them."], "at_300_k_w_per_m_k": 1.18, "along_x_y_and_z_at_300_k_w_per_m_k": [1.17, 1.2, 1.19], "by_temperature_w_per_m_k": {"100 K": 0.441, "150 K": 0.702, "200 K": 0.907, "250 K": 1.06, "300 K": 1.18, "400 K": 1.35, "500 K": 1.45, "600 K": 1.52}, "notes_on_the_results": {"cautions": ["In this cell, halving or doubling the Gaussian changes the value at 100 K by 10%."]}}, "dielectric_response": {"method": "Perturbation theory in r²SCAN+rVV10 by our DFT code, on a shifted 2×2×2 mesh, with the ions' part from the harmonic modes at Γ. One soft mode can dominate that part in a cell.", "known_error": "These weren't themselves checked against measurements. In 356 oxide cells both constants were a median 2% above those of a method in VASP, whose static constant erred by about 25% against measured oxides. That one was 1.6 to 1.8 times too high for five of nine films with much La or Zr, and only 0.4 to 0.6 of the four highest measured constants, those of Nb₂O₅, SrTa₂O₆, LaLuO₃ and a bismuth borate.", "electronic_dielectric_constant": 3.59, "static_dielectric_constant": 7.06, "mean_born_charges_e": {"B": 2.04, "N": -2.26, "O": -1.96, "Si": 3.27}}, "run_times": ["r²SCAN+rVV10 relaxation, perturbation theory with a field and Allen–Feldman sums in our DFT code (101 atoms): 351 s on 16 vCPUs (AMD EPYC)."]}